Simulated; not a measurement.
{"formula": "C3H4LiN7O", "space_group": "P-1", "property": "Bader charges", "method": {"name": "r²SCAN+rVV10, with Bader's analysis of the density", "program": "our DFT code", "known_error": "In our tests on over 100 crystals, our DFT code's and VASP's mean charges of an element differed by 0.01 e in the median, and by about 0.3 e at most, in perchlorates, where our DFT code's match a calculation with all the electrons."}, "notes": ["Sites are numbered by element in the order of the structure's list, and are given only where an element's atoms differ by 0.05 e or more.", "A Bader charge is not an oxidation state: in a salt it's usually smaller, and in an alloy it also counts how the atoms share the space.", "Our own script averages the atoms' charges, and gives any maximum of the density on a bond between two like atoms of a non-metal or metalloid to those atoms.", "The remaining notes are on the crystal's structure and ground state.", "The gap in r²SCAN+rVV10 is typically 20 to 30% too narrow, by our tests."], "structure": {"cell": {"a": 3.385, "b": 9.813, "c": 10.438, "alpha": 115.7, "beta": 89.79, "gamma": 99.26}, "sites": [["Li", "2i", 0.0112, 0.3208, 0.0007], ["C", "2i", 0.0815, 0.7614, 0.3146], ["C", "2i", 0.2056, 0.5496, 0.3126], ["C", "2i", 0.2854, 0.7755, 0.5478], ["O", "2i", 0.4545, 0.2152, 0.0009], ["N", "2i", 0.0266, 0.6554, 0.1828], ["N", "2i", 0.1058, 0.5213, 0.1815], ["N", "2i", 0.1945, 0.6998, 0.4006], ["N", "2i", 0.2611, 0.9222, 0.6256], ["N", "2i", 0.37, 0.9456, 0.7574], ["N", "2i", 0.4025, 0.707, 0.6227], ["N", "2i", 0.4531, 0.8191, 0.7557], ["H", "2i", 0.0414, 0.8796, 0.3529], ["H", "2i", 0.29, 0.4699, 0.3493], ["H", "2i", 0.4156, 0.114, 0.9153], ["H", "2i", 0.4645, 0.1954, 0.0865]], "relaxed_in": "r²SCAN+rVV10", "starting_structure": "a measured one from the Crystallography Open Database"}, "values": {"mean_charges_e": {"Li": 0.9, "C": 1.21, "O": -1.35, "N": -0.7, "H": 0.42}, "charges_of_unlike_sites_e": {"C1": 1.04, "C2": 1.05, "C3": 1.53, "N1": -0.84, "N2": -0.84, "N3": -1.42, "N4": -0.71, "N5": -0.18, "N6": -0.72, "N7": -0.18, "H1": 0.22, "H2": 0.22, "H3": 0.63, "H4": 0.63}, "mean_basin_volumes_Å3": {"Li": 3.2, "C": 7.2, "O": 20.1, "N": 13.5, "H": 3.3}}, "ground_state": {"method": "r²SCAN+rVV10", "program": "our DFT code", "energy_above_hull_meV_per_atom": 234, "magnetic_order": "none"}, "run_times": {"this_property": ["Our DFT code, r²SCAN+rVV10 single point with Bader charges (32 atoms, 144 k-points): 20 s on 16 vCPUs (AMD EPYC)."]}}